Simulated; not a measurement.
{"formula": "SrSc2O4", "space_group": "Pnma", "property": "Bader charges", "method": {"name": "r²SCAN, with Bader's analysis of the density", "program": "our DFT code", "known_error": "In our tests on over 100 crystals, our DFT code's and VASP's mean charges of an element differed by 0.01 e in the median, and by about 0.3 e at most, in perchlorates, where our DFT code's match a calculation with all the electrons."}, "notes": ["A Bader charge is not an oxidation state: in a salt it's usually smaller, and in an alloy it also counts how the atoms share the space.", "Our own script averages the atoms' charges, and gives any maximum of the density on a bond between two like atoms of a non-metal or metalloid to those atoms.", "The remaining notes are on the crystal's structure and ground state.", "The gap in r²SCAN is typically 20 to 30% too narrow, by our tests."], "caution": "The crystal's structure or ground state is in some doubt; see the notes after the results.", "values": {"mean_charges_e": {"Sr": 1.56, "Sc": 2.08, "O": -1.43}, "mean_basin_volumes_Å3": {"Sr": 15.2, "Sc": 8.5, "O": 13.8}}, "structure": {"cell": {"a": 9.696, "b": 3.186, "c": 11.295}, "sites": [["Sr", "4c", 0.2447, 0.25, 0.1537], ["Sc", "4c", 0.0697, 0.25, 0.39], ["Sc", "4c", 0.0787, 0.25, 0.8939], ["O", "4c", 0.0745, 0.25, 0.5737], ["O", "4c", 0.2925, 0.25, 0.8403], ["O", "4c", 0.3835, 0.25, 0.5205], ["O", "4c", 0.4782, 0.25, 0.2834]], "relaxed_in": "r²SCAN", "starting_structure": "a calculated one from the Alexandria database"}, "ground_state": {"method": "r²SCAN", "program": "our DFT code", "energy_above_hull_meV_per_atom": 0, "magnetic_order": "none"}, "notes_on_the_results": {"notes": ["The remaining notes are on the crystal's structure and ground state.", "Only estimates put some other structures of this formula higher, so one may still be lower. They rest partly on a stored DFT result in ABINIT's r²SCAN, shifted by a fit to the scale of our DFT code's r²SCAN, and partly on a structure that a learned potential relaxed, and DFT didn't."]}, "run_times": {"this_property": ["Our DFT code, r²SCAN single point with Bader charges (28 atoms, 108 k-points): 10 s on 16 vCPUs (AMD EPYC)."]}}